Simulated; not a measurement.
{"material": "amorphous C₃₃H₂₇Si₂₇N₁₃ at 2.168 g/cm³", "nominal_atomic_percent": {"C": 33.0, "H": 27.0, "N": 13.0, "Si": 27.0}, "how_its_cells_were_made": "Learned potentials (NEPs) cooled 6 melts of about 123 atoms (starting temperature 3600 to 4000 K) at 8 to 35 K/ps, at the stated density. Of several coolings of each, the amorphous one of lowest energy was annealed by the learned potential PET-MAD. The amorphous ones were 6 from NEP89. VASP, in r²SCAN+rVV10 without spin, then relaxed each glass's atoms at 0 K. Springs hindered gas molecules from forming while it was hot. The density is an input. So fast a quench leaves far more dangling bonds than a real film has, and the composition may really crystallise or unmix.", "cell": "Number 6 of 6. One cell's values scatter about the glass's.", "atoms_in_the_cell": {"C": 41, "H": 34, "N": 16, "Si": 34}, "structure": {"method": "A learned potential's quench, last relaxed in r²SCAN+rVV10 by our DFT code.", "cubic_cell_side_angstrom": 10.932, "positions_angstrom": {"C": [[6.01, 2.45, 7.72], [5.45, 7.78, 5.86], [3.08, 3.3, 5.63], [2.42, 7.42, 7.58], [10.88, 7.44, 0.97], [1.38, 7.38, 8.74], [1.88, 2.04, 9.22], [0.35, 6.94, 5.05], [2.01, 3.58, 4.54], [6.16, 9.93, 8.38], [0.92, 2.82, 8.58], [0.47, 1.51, 2.84], [8.1, 5.24, 2.27], [9.24, 3.29, 7.19], [3.58, 1.28, 3.61], [4.43, 0.81, 2.49], [6.3, 5.42, 6.55], [2.89, 10.13, 0.61], [0.46, 6.05, 4.04], [8.76, 9.97, 0.69], [8.98, 4.65, 7.1], [5.53, 6.53, 6.67], [4.88, 6.87, 0.21], [7.6, 6.42, 9.13], [6.11, 2.89, 2.55], [2.76, 0.42, 10.89], [6.9, 5.1, 9.48], [4.7, 10.35, 8.28], [3.7, 8.69, 3.14], [5.21, 5.37, 0.44], [5.07, 3.59, 3.24], [6.74, 1.67, 6.55], [1.35, 4.15, 7.97], [8.81, 2.39, 2.07], [10.65, 0.41, 3.06], [6.71, 4.79, 0.03], [8.81, 0.05, 10.7], [8.07, 5.26, 0.77], [5.8, 1.38, 5.29], [1.8, 0.82, 9.93], [5.61, 6.6, 3.09]], "H": [[8.23, 6.3, 0.47], [4.92, 2.32, 7.6], [4.31, 10.37, 7.26], [5.15, 0.51, 5.5], [1.84, 7.85, 9.61], [3.01, 6.5, 7.6], [4.21, 4.46, 8.8], [10.49, 5.71, 3.52], [6.42, 8.13, 5.52], [0.63, 9.27, 6.99], [0.92, 0.19, 9.82], [2.26, 9.29, 0.31], [6.31, 8.89, 8.07], [4.08, 9.67, 8.87], [7.06, 6.99, 8.38], [2.41, 4.11, 7.72], [5.6, 7.35, 10.47], [3.38, 4.22, 6.14], [6.48, 9.95, 9.43], [6.21, 1.98, 8.69], [3.12, 8.24, 7.75], [4.54, 0.4, 8.71], [10.82, 6.49, 1.51], [3.9, 7.0, 10.68], [2.89, 2.45, 9.2], [10.4, 3.78, 3.67], [10.73, 7.25, 10.85], [0.95, 7.84, 1.14], [7.71, 7.12, 9.97], [1.01, 3.54, 5.0], [4.96, 8.57, 6.43], [0.81, 4.39, 7.05], [2.71, 2.58, 6.37], [4.84, 6.55, 7.51]], "N": [[2.83, 5.38, 2.27], [7.93, 3.72, 4.71], [8.31, 6.67, 4.82], [8.11, 8.17, 2.39], [2.49, 2.82, 1.58], [8.93, 1.09, 4.93], [9.32, 2.87, 10.2], [4.66, 2.79, 10.83], [0.12, 4.2, 1.15], [5.73, 9.33, 1.48], [10.35, 5.45, 9.62], [2.34, 4.9, 10.49], [3.11, 6.42, 4.86], [7.4, 0.04, 2.99], [9.7, 7.45, 7.34], [9.7, 9.26, 4.96]], "Si": [[8.71, 10.47, 5.58], [4.61, 5.13, 2.3], [10.84, 8.57, 8.1], [3.66, 1.77, 0.87], [9.7, 4.45, 10.89], [10.92, 9.59, 3.55], [10.46, 3.08, 2.36], [1.87, 4.37, 1.12], [9.67, 8.64, 1.65], [7.8, 3.67, 2.99], [4.45, 2.56, 4.7], [2.11, 2.21, 3.19], [8.9, 0.93, 3.15], [4.45, 7.39, 4.3], [6.27, 2.98, 0.57], [5.01, 7.8, 1.83], [7.45, 0.04, 7.47], [8.32, 1.86, 0.27], [10.06, 2.39, 8.66], [7.58, 6.71, 3.17], [1.14, 5.49, 9.26], [2.01, 7.51, 5.72], [9.51, 10.93, 8.9], [8.29, 2.44, 5.82], [4.15, 10.04, 1.94], [6.1, 1.13, 3.33], [7.88, 5.19, 5.64], [4.03, 4.38, 10.29], [2.31, 9.35, 4.18], [9.63, 7.56, 5.56], [2.17, 5.35, 3.86], [9.25, 6.02, 8.35], [6.33, 4.29, 8.03], [7.34, 9.65, 1.89]]}}, "density": {"method": "It's an input.", "g_per_cm3": 2.17}, "pressure": {"method": "The static pressure at that density, in r²SCAN+rVV10 by our DFT code.", "known_error": "It was within 1.5 GPa of VASP's in 19 films. It depends on the quench, and isn't a prediction of a deposited film's stress.", "gpa": -1.4}, "thermal_conductivity": {"method": "Calculated by the harmonic theory of Allen and Feldman, in r²SCAN+rVV10 without spin, by our plane-wave PAW DFT code. That relaxed the cell's atoms again at its volume, to 0.003 eV/Å, and found its force constants by perturbation theory, at 500 eV and the k-point (¼, ¼, ¼). They were interpolated to 4×4×4 wavevectors. The long-ranged forces of the Born charges are left out in this cell, where the filled and empty levels at that k-point, which may be a defect's, lie within 0.5 eV, and the levels there are smeared by 0.05 eV. A mode's diffusivity sums its couplings to the others by the heat flux, and we gave that sum's delta function a Gaussian's standard deviation of 1.8 meV, which is four spacings of the lower half of the modes. The modes have Bose–Einstein statistics, and the structure is frozen at every temperature. Anharmonicity, the long free paths of sound waves, any electrons' heat and a film's interfaces are left out.", "known_error": "It failed its check, and can read far too low. For 17 films of silicon nitride, silicon and carbon at room temperature, it gave a median 0.7 of the measured value, and 0.4 to 1.0 for eight in ten. It told them apart no better than one constant does. Hydrogenated silicon came out at a third of the measured value, and a bulk diamond-like carbon at under a tenth. Three carbon films read 0.8 to 1.5 at room temperature, and 0.4 to 0.9 at 100 K.", "at_300_k_w_per_m_k": 0.789, "along_x_y_and_z_at_300_k_w_per_m_k": [0.832, 0.78, 0.754], "by_temperature_w_per_m_k": {"100 K": 0.345, "150 K": 0.519, "200 K": 0.643, "250 K": 0.728, "300 K": 0.789, "400 K": 0.865, "500 K": 0.908, "600 K": 0.934}}, "run_times": ["r²SCAN+rVV10 relaxation, perturbation theory and Allen–Feldman sums in our DFT code (125 atoms): 645 s on 16 vCPUs (AMD EPYC)."]}